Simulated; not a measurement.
{"formula": "AlP3O9", "space_group": "P2_1/c", "property": "lattice thermal conductivity", "of": {"temperature_K": 600}, "method": {"name": "the phonons' Boltzmann equation with three-phonon, four-phonon and isotope scattering, and wave-like tunnelling between branches, on forces from r²SCAN", "program": "The DFT code, phono3py 4.13 and FourPhonon 1.3, with our own scripts for the force constants", "known_error": "In our test of r²SCAN near 300 K on 7 crystals with such strongly damped phonons, it was typically a factor of 1.4 from the measured value, and mostly too low."}, "notes": ["The conductivity is a mean over directions, for the perfect lattice as it is at 0 K, whether or not that survives to this temperature.", "The force constants were fitted to the forces in 70 randomly displaced supercells, with Born charges found by perturbation theory with r²SCAN.", "The strongest bonds set the cubic forces' share, which says little of a loosely held atom.", "The carriers' medians are weighted by the heat that each mode carries, and that of the free path needn't be the product of the other two. These medians follow whichever modes still carry the heat, so more scattering can raise them.", "Branches are counted from the lowest at each wavevector.", "The phonons' mesh has 75 wavevectors, and a listed mode's share of the heat is that of all its equivalent wavevectors together. The modes nearest Γ also stand for the longer waves that the mesh misses, so their shares, and those of the lowest frequencies, depend on the mesh. The four-phonon rates are sampled at random, so the lifetime and share of a mode that is scattered mostly that way can be far off.", "Tunnelling between branches is in the conductivity, and is left out of the shares of the heat and of the medians.", "An element's sites are numbered in the order in which the structure lists them.", "Wavevectors q are in the reciprocal axes of the conventional cell.", "The remaining notes are on the crystal's structure and ground state.", "The gap in r²SCAN is typically 20 to 30% too narrow, by our tests."], "caution": "Some of these results are doubtful; see the notes after them.", "values": {"conductivity_W_per_m_K": 2.0, "conductivity_by_axis_W_per_m_K": {"a": 1.7, "b": 1.9, "c": 2.3}, "isotopically_pure_conductivity_W_per_m_K": 2.0, "conductivity_in_100_nm_grains_W_per_m_K": 1.7, "conductivity_by_axis_within_one_100_nm_grain_W_per_m_K": {"a": 1.6, "b": 1.5, "c": 2.0}, "frequency_below_which_heat_is_carried_in_100_nm_grains_cm-1": {"50%": 104, "90%": 460}, "percent_of_heat_by_the_lowest_three_branches_in_100_nm_grains": 33, "lattice_thermal_diffusivity_mm2_per_s": 0.8, "isochoric_heat_capacity_MJ_per_m3_K": 2.44, "heat_carriers": {"median_free_path_nm": 3.9, "median_speed_km_per_s": 2.9, "median_lifetime_ps": 1.7, "percent_of_heat_capacity_that_carries_half_the_heat": 1.0}, "frequency_below_which_heat_is_carried_cm-1": {"50%": 77, "90%": 395}, "percent_of_heat_by_frequency_cm-1": {"0 to 100": 57, "100 to 200": 20, "200 to 300": 9, "300 to 400": 5, "400 to 500": 4, "500 to 600": 3, "over 600": 4}, "percent_of_heat_by_branch": {"1": 15, "2": 22, "3": 7, "4": 7, "5": 2, "6": 2, "7 to 156": 46}, "modes_that_carry_the_most_heat": [{"branch": 2, "at": "q = (0, 1/3, 0)", "equivalent_wavevectors": 2, "frequency_cm-1": 37, "speed_km_per_s": 4.8, "lifetime_ps": 28, "percent_of_heat": 12.8}, {"branch": 2, "at": "q = (0, 0, 1/5)", "equivalent_wavevectors": 2, "frequency_cm-1": 42, "speed_km_per_s": 4.5, "lifetime_ps": 15, "percent_of_heat": 6.9}, {"branch": 4, "at": "q = (0, 0, 1/5)", "equivalent_wavevectors": 2, "frequency_cm-1": 60, "speed_km_per_s": 5.9, "lifetime_ps": 5.5, "percent_of_heat": 4.3}, {"branch": 1, "at": "q = (0, 0, 1/5)", "equivalent_wavevectors": 2, "frequency_cm-1": 35, "speed_km_per_s": 4.2, "lifetime_ps": 9.1, "percent_of_heat": 3.5}, {"branch": 3, "at": "q = (0, 1/3, 0)", "equivalent_wavevectors": 2, "frequency_cm-1": 47, "speed_km_per_s": 5.0, "lifetime_ps": 6.4, "percent_of_heat": 3.2}, {"branch": 1, "at": "q = (1/5, 0, 0)", "equivalent_wavevectors": 2, "frequency_cm-1": 43, "speed_km_per_s": 3.6, "lifetime_ps": 6.6, "percent_of_heat": 2.6}, {"branch": 1, "at": "q = (1/5, 1/3, −1/5)", "equivalent_wavevectors": 4, "frequency_cm-1": 57, "speed_km_per_s": 3.3, "lifetime_ps": 4.5, "percent_of_heat": 2.3}, {"branch": 1, "at": "q = (0, 1/3, 0)", "equivalent_wavevectors": 2, "frequency_cm-1": 28, "speed_km_per_s": 3.7, "lifetime_ps": 7.2, "percent_of_heat": 2.0}], "heat_capacity_weighted_anharmonic_linewidth_percent_of_frequency": 4.1, "that_linewidth_without_four_phonon_scattering_percent": 2.3, "cubic_forces_at_classical_thermal_displacements_percent_of_harmonic": 17, "four_phonon_percent_of_heat_carrying_phonons_scattering": 31, "tunnelling_percent_of_conductivity": 42}, "structure": {"cell": {"a": 6.108, "b": 15.115, "c": 8.218, "beta": 105.13}, "sites": [["Al", "4e", 0.1149, 0.1381, 0.3768], ["P", "4e", 0.1451, 0.0443, 0.718], ["P", "4e", 0.2013, 0.1627, 0.017], ["P", "4e", 0.4154, 0.6128, 0.2096], ["O", "4e", 0.0548, 0.0151, 0.3395], ["O", "4e", 0.0655, 0.1542, 0.142], ["O", "4e", 0.1497, 0.0764, 0.9024], ["O", "4e", 0.1652, 0.1216, 0.6111], ["O", "4e", 0.1746, 0.2416, 0.9076], ["O", "4e", 0.1945, 0.6581, 0.1447], ["O", "4e", 0.3743, 0.5121, 0.2536], ["O", "4e", 0.4226, 0.1148, 0.3972], ["O", "4e", 0.4656, 0.1523, 0.1084]], "relaxed_in": "r²SCAN", "starting_structure": "a measured one from the Crystallography Open Database"}, "ground_state": {"method": "r²SCAN", "program": "dft", "energy_above_hull_meV_per_atom": 0, "magnetic_order": "none"}, "notes_on_the_results": {"notes": ["The conductivity would be 45% higher without four-phonon scattering, and unchanged in the relaxation-time approximation.", "Our own correction for the longest sound waves, which phono3py's mesh samples poorly, gives 9% of the conductivity.", "The grains' walls are taken to scatter every phonon. The conductivity in grains includes 0.81 W/(m K) of tunnelling, which was calculated again with the walls' scattering added to the modes' widths. The values by axis within one grain include tunnelling.", "Tunnelling isn't calculated again for the mean values without four-phonon scattering and with one isotope of each element, but is held at 0.81 W/(m K).", "By the fitted force constants, the lowest optical mode at Γ is 64 cm⁻¹, with 67% of its kinetic energy on O (17% on O3 and 11% on O7) and 25% on P (10% on P1); and the lowest mode of the waves that double the cell, at q = (1/2, 0, 1/2), is 40 cm⁻¹, with 71% of its kinetic energy on O (18% on O3 and 13% on O9) and 28% on P (13% on P3). A mode can be low because its atoms are heavy, so these shares needn't show which atom is held most loosely.", "At 600 K its phonons are strongly damped. Heat then also shifts their frequencies, which is left out, and can change the value by a third or more.", "A separate calculation of its harmonic spectrum, by frozen waves, found no imaginary mode at its own wavevectors."]}, "run_times": {"this_property": ["Drawing of randomly displaced supercells: 7 s on 4 vCPUs (AMD EPYC).", "r²SCAN single point, 74 runs: from 13 s (156 atoms, 2 k-points) to 40 s (260 atoms, 2 k-points) on 16 vCPUs (AMD EPYC), summing to 32 min.", "r²SCAN DFPT permittivity and Born charges with their ground state (52 atoms, 12 k-points, further k-points of its own for the field's response): 44 s on 16 vCPUs (AMD EPYC).", "phono3py and FourPhonon, phonon Boltzmann transport with three-phonon scattering and randomly sampled four-phonon processes, after a fit of force constants to given forces (52 atoms, 75 three-phonon q-points): 34 min on 16 vCPUs (AMD EPYC).", "Together these used 18 vCPU-hours."]}}